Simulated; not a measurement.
{"formula": "K3Ta2AsSe11", "space_group": "Cc", "property": "relaxed structure and formation energy", "method": {"name": "r²SCAN+rVV10", "program": "dft", "known_error": "On compounds with a large volume per atom in our tests, it missed measured formation enthalpies by 0.06 eV per atom and volumes by 1.7% on average. Its competing phases and elements may have used any of our builds. Put on one zero, their energies agreed within 0.13 meV per atom in nine of ten, but about one magnetic run in fifty ended in another state."}, "notes": ["A learned potential took the relaxation's first steps, and DFT finished it. No distortion of lower symmetry was looked for, except any that an order of spins or orbitals brings, so the crystal may be unstable against one.", "The values with spin–orbit coupling rest on a further run, with no atom moved. All the others leave it out.", "The hull is built from a list of measured and predicted phases of these elements, in the same method. Most of those were relaxed by a learned potential and then loosely by DFT, which in a few left the potential's cell as it was.", "In our tests the cohesive energies of 22 transition metals missed by 0.4 eV per atom on average, and a compound carries its elements' errors in proportion.", "A label such as K1 counts that element's sites, in the structure's order.", "The formation energy is relative to bcc K, bcc Ta, grey As and trigonal Se.", "Our list of phases has no other structure of this formula, so none was compared.", "The gap in r²SCAN+rVV10 is typically 20 to 30% too narrow, by our tests."], "structure": {"cell": {"a": 14.902, "b": 12.882, "c": 9.946, "beta": 100.61}, "sites": [["K", "4a", 0, 0.0674, 0], ["K", "4a", 0.1174, 0.417, 0.7547], ["K", "4a", 0.2431, 0.0751, 0.6626], ["Ta", "4a", 0.1988, 0.2286, 0.2728], ["Ta", "4a", 0.3832, 0.2921, 0.0878], ["As", "4a", 0.4604, 0.1495, 0.8173], ["Se", "4a", 0.0372, 0.1703, 0.6742], ["Se", "4a", 0.087, 0.3117, 0.0724], ["Se", "4a", 0.1174, 0.3497, 0.4268], ["Se", "4a", 0.1271, 0.076, 0.3299], ["Se", "4a", 0.2031, 0.2019, 0.0127], ["Se", "4a", 0.2986, 0.4656, 0.0264], ["Se", "4a", 0.3078, 0.4062, 0.2521], ["Se", "4a", 0.332, 0.248, 0.4838], ["Se", "4a", 0.3683, 0.1554, 0.2945], ["Se", "4a", 0.3915, 0.3159, 0.8284], ["Se", "4a", 0.395, 0.0922, 0.0123]], "relaxed_in": "r²SCAN+rVV10", "before_relaxation": {"source": "a measured one from the Crystallography Open Database", "space_group": "Cc", "cell": {"a": 14.924, "b": 12.938, "c": 9.943, "beta": 100.32}, "sites": [["K", "4a", 0, 0.0675, 0], ["K", "4a", 0.1196, 0.4193, 0.7515], ["K", "4a", 0.2468, 0.0768, 0.6657], ["Ta", "4a", 0.2014, 0.2274, 0.272], ["Ta", "4a", 0.3861, 0.2904, 0.0871], ["As", "4a", 0.4651, 0.1494, 0.818], ["Se", "4a", 0.0383, 0.1704, 0.6733], ["Se", "4a", 0.0902, 0.3098, 0.0718], ["Se", "4a", 0.1208, 0.3481, 0.4265], ["Se", "4a", 0.1297, 0.0765, 0.3289], ["Se", "4a", 0.2062, 0.2015, 0.0126], ["Se", "4a", 0.3006, 0.4625, 0.0241], ["Se", "4a", 0.3089, 0.4046, 0.2488], ["Se", "4a", 0.3337, 0.2471, 0.4821], ["Se", "4a", 0.3703, 0.1554, 0.2944], ["Se", "4a", 0.3952, 0.3136, 0.828], ["Se", "4a", 0.4006, 0.0925, 0.0125]]}}, "values": {"formation_energy_eV_per_atom": -0.844, "energy_above_hull_meV_per_atom": 0, "cohesive_energy_eV_per_atom": 3.92, "band_gap_eV": 1.45, "gap_is_direct": false, "least_direct_gap_eV": 1.5, "density_g_per_cm3": 5.04, "volume_Å3_per_atom": 27.6, "magnetic_order": "none", "formation_energy_with_spin_orbit_eV_per_atom": -0.842, "band_gap_with_spin_orbit_eV": 1.41, "least_direct_gap_with_spin_orbit_eV": 1.46, "dimensions_of_bonding": 3, "is_polar": true, "nearest_neighbours_Å": {"Se–Se": 2.35, "Ta–Se": 2.35, "As–Se": 2.39, "K–Se": 3.26}, "neighbours": {"K1": "10 Se at 3.32 to 3.87 Å [1 more Se at 4.18 Å]", "K2": "10 Se at 3.37 to 3.93 Å and 1 As at 3.92 Å [2 more Se at 4.12 to 4.22 Å]", "K3": "10 Se at 3.26 to 3.99 Å and 1 As at 3.46 Å [2 more Se at 4.46 to 4.53 Å]", "Ta1": "7 Se at 2.36 to 2.83 Å [distorted TaSe₇ pentagonal bipyramid]", "Ta2": "7 Se at 2.35 to 2.89 Å [distorted TaSe₇ pentagonal bipyramid]", "As": "3 Se (2 at 2.39 and 1 at 2.44 Å) and 2 K at 3.46 and 3.92 Å", "Se1 and Se4": "1 Ta at 2.35 to 2.36 Å and 4 K at 3.26 to 3.64 Å", "Se2": "1 Se at 2.39 Å, 1 Ta at 2.58 Å (Se–Se–Ta 63°) and 3 K (1 at 3.43, 1 at 3.54 and 1 at 3.93 Å)", "Se3": "1 As at 2.39 Å, 1 Ta at 2.63 Å (As–Se–Ta 105°) and 2 K at 3.37 and 3.46 Å", "Se5": "1 Se at 2.39 Å, 2 Ta at 2.62 and 2.89 Å and 4 K at 3.47 to 3.99 Å", "Se6 and Se8": "1 Se at 2.35 to 2.37 Å, 1 Ta at 2.58 to 2.62 Å (Se–Se–Ta 63 to 64°) and 2 K at 3.28 to 3.51 Å", "Se7 and Se9": "1 Se at 2.35 to 2.37 Å, 2 Ta at 2.60 to 2.83 Å and 2 K at 3.43 to 3.92 Å", "Se10": "1 As at 2.39 Å, 1 Ta at 2.62 Å (As–Se–Ta 92°) and 2 K at 3.87 and 3.99 Å", "Se11": "1 As at 2.44 Å, 1 Ta at 2.70 Å (As–Se–Ta 89°) and 3 K (1 at 3.64, 1 at 3.72 and 1 at 3.79 Å)"}, "shortest_distances_of_other_pairs_Å": {"Ta–Ta": 3.67}, "lowest_mixture_of_other_formulas": [{"formula": "K3Ta2Se11", "space_group": "P2_1/c", "share_of_atoms": 0.565, "formation_energy_eV_per_atom": -0.874, "structure_is_by_analogy": true}, {"formula": "KAsSe2", "space_group": "Cc", "share_of_atoms": 0.235, "formation_energy_eV_per_atom": -0.713, "structure_is_from": "the Materials Project"}, {"formula": "TaSe3", "space_group": "P2_1/m", "share_of_atoms": 0.141, "formation_energy_eV_per_atom": -0.762, "structure_is_from": "the Materials Project"}, {"formula": "KTaSe3", "space_group": "Pnma", "share_of_atoms": 0.059, "formation_energy_eV_per_atom": -1.098, "structure_is_from": "our own calculations"}], "energy_above_that_mixture_meV_per_atom": -10}, "measured": ["Measured at an unlisted temperature: a = 14.924 Å, b = 12.938 Å, c = 9.943 Å and β = 100.32° (Do and Kanatzidis, Journal of Alloys and Compounds 381, 41, 2004; COD 1536479). The relaxed volume is 0.6% smaller. In the measured cell, the relaxed fractional coordinates put every atom within 0.05 Å of its measured place.", "Measured: volume 27.78 Å³/atom (diffraction)."], "notes_on_the_results": {"notes": ["Through its 7 Se, Ta1 shares a face with 1 Ta, and a corner with 1 As. Through its 7 Se, Ta2 shares a face with 1 Ta, and an edge with 1 As. Through its 3 Se, As shares an edge with 1 Ta, and a corner with 1 Ta. That count leaves out K.", "The relaxed crystal is itself among the listed phases, one from the Materials Project, and the Materials Project or the COD lists a sample in its space group.", "No moments survive from a start with parallel spins.", "The band gap is indirect, from a point near k = (0, 0.65, 0) to a point near k = (0.85, 0, −0.58). The least direct gap lies at a point near k = (0.73, 0.07, −0.58). Here k is in the reciprocal axes of the conventional cell."]}, "run_times": {"relaxation_and_ground_state": ["The learned potential PET-MAD, first guess at the structure, which DFT may not use (34 atoms): 11 s on 4 vCPUs (Intel Xeon).", "r²SCAN+rVV10 single point, 2 runs (34 atoms): 20 s (12 k-points, spin-polarised) and 41 s (45 k-points) on 16 vCPUs.", "r²SCAN+rVV10 single point (34 atoms, 9 k-points): 42 s on 4 vCPUs (Intel Xeon).", "r²SCAN+rVV10 relaxation (34 atoms, 12 k-points, 8 steps): 44 s on 16 vCPUs (Intel Xeon).", "r²SCAN+rVV10 single point with band energies, 3 runs (34 atoms, 12 k-points): from 58 s (bands at 60 k-points) to 2.4 min (bands at 67 k-points) on 16 vCPUs, summing to 4.4 min.", "r²SCAN+rVV10+SOC single point with band energies (34 atoms, 9 k-points, bands at 15 k-points): 81 s on 16 vCPUs (AMD EPYC).", "Together these used 2.1 vCPU-hours."]}}